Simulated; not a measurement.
{"formula": "LaHfZn2", "space_group": "P4/mmm", "property": "plasma frequency and Fermi velocity", "method": {"name": "r²SCAN", "program": "The DFT code and BoltzTraP2 26.3.1", "known_error": "In our tests on 28 metals, its plasma frequencies missed the measured ones by 13% in the median and were mostly too high, most of all in the magnets Fe and FeSn, at 1.7 and 2.6 times the measured."}, "notes": ["BoltzTraP2 interpolated the bands from 228 irreducible k-points. The sums over the Fermi surface are at 300 K, without spin–orbit coupling. The plasma frequency is Drude's, unscreened. All electrons are taken to have one mean free path λ, which isn't calculated. Correlations that make electrons heavier are left out."], "structure": {"cell": {"a": 3.435, "c": 7.284}, "sites": [["La", "1a", 0, 0, 0], ["Hf", "1b", 0, 0, 0.5], ["Zn", "2h", 0.5, 0.5, 0.3004]], "relaxed_in": "r²SCAN", "starting_structure": "a calculated one from the Alexandria database"}, "values": {"plasma_frequency_eV": 3.44, "rms_fermi_velocity_1e5_m_per_s": 3.76, "resistivity_times_mean_free_path_1e-16_ohm_m2": 17.7, "lowest_plasma_frequency_eV": 2.43, "highest_plasma_frequency_eV": 3.85, "resistivity_times_mean_free_path_along_best_axis_1e-16_ohm_m2": 14.4, "resistivity_times_mean_free_path_along_worst_axis_1e-16_ohm_m2": 32.7}, "ground_state": {"method": "r²SCAN", "program": "dft", "energy_above_hull_meV_per_atom": 86, "magnetic_order": "none"}, "notes_on_the_results": {"notes": ["The plasma frequency is 3.85 eV in the ab plane and 2.43 along c, with a root mean square of 3.44. On their own k-mesh, these sums have 0.69 states per eV and atom at the Fermi level.", "The resistivity times λ is 14.4 × 10⁻¹⁶ Ω m² in the ab plane and 32.7 along c, with a harmonic mean of 17.7."]}, "run_times": {"this_property": ["r²SCAN single point with band energies, 3 runs (4 atoms, 512 k-points): from 8 s (bands at 93 k-points) to 21 s (bands at 320 k-points) on 4 vCPUs, summing to 48 s.", "BoltzTraP2, band interpolation and Boltzmann transport, 2 runs (4 atoms, 5 bands): 7 s (93 irreducible k-points) and 7 s (228 irreducible k-points) on 4 vCPUs (AMD EPYC).", "Together these used 4.1 vCPU-minutes."]}}